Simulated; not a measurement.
{"formula": "PtZn2", "space_group": "Cmcm", "property": "Bader charges", "method": {"name": "r²SCAN, with Bader's analysis of the density", "program": "our DFT code", "known_error": "In our tests on over 100 crystals, our DFT code's and VASP's mean charges of an element differed by 0.01 e in the median, and by about 0.3 e at most, in perchlorates, where our DFT code's match a calculation with all the electrons."}, "notes": ["Sites are numbered by element in the order of the structure's list, and are given only where an element's atoms differ by 0.05 e or more.", "A Bader charge is not an oxidation state: in a salt it's usually smaller, and in an alloy it also counts how the atoms share the space.", "Our own script averages the atoms' charges, and gives any maximum of the density on a bond between two like atoms of a non-metal or metalloid to those atoms.", "Electrons between the atoms, as in an electride, count as an atom's unless the density has a maximum there.", "The values leave out spin–orbit coupling."], "caution": "The crystal's structure or ground state is in some doubt; see the notes after the results.", "structure": {"cell": {"a": 3.584, "b": 12.131, "c": 3.894}, "sites": [["Pt", "4c", 0, 0.0945, 0.25], ["Zn", "4c", 0, 0.4257, 0.25], ["Zn", "4c", 0, 0.7551, 0.25]], "relaxed_in": "r²SCAN", "starting_structure": "a calculated one from the Alexandria database"}, "values": {"mean_charges_e": {"Pt": -0.95, "Zn": 0.48}, "charges_of_unlike_sites_e": {"Zn1": 0.54, "Zn2": 0.41}, "mean_basin_volumes_Å3": {"Pt": 19.7, "Zn": 11.3}}, "ground_state": {"method": "r²SCAN", "program": "our DFT code", "energy_above_hull_meV_per_atom": 0, "magnetic_order": "none"}, "notes_on_the_results": {"notes": ["The remaining notes are on the crystal's structure and ground state.", "Learned potentials relaxed some other structures of this formula and put them higher, and DFT didn't calculate them, so one may still be lower."]}, "run_times": {"this_property": ["Our DFT code, r²SCAN single point with Bader charges (6 atoms, 1,080 k-points): 31 s on 4 vCPUs (AMD EPYC)."]}}